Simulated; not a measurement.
{"material": "monolayer ZrNCl on TiN(110)", "family": "contacts to monolayer semiconductors", "design": {"channel": "ZrNCl", "contact": "TiN", "face": "(110)"}, "system": "monolayer ZrNCl on TiN(110)", "channel": "ZrNCl", "contact": "TiN", "contact_structure": "rock salt", "contact_face": "(110)", "method": "One unstrained sheet on a slab of the contact, relaxed in r²SCAN+rVV10 by our DFT code, with 0.1 eV of Gaussian smearing, from a structure that the learned potential PET-MAD had chosen and relaxed. The free sheet's HSE06 band edges, with spin–orbit shifts from r²SCAN in VASP, are placed by the electrostatic potential at the sheet's innermost atoms. The values are the cells' weighted mean.", "check_against_measurements": {"summary": "Against published spectra of 18 monolayers on clean conductors (such as those of Bruix et al.), hole barriers were 0.20 eV off (root mean square, and 0.64 at worst), and the change from one channel to another 0.13 eV off, while three monolayer transistors' electron barriers (Xing et al. and Liu et al.) were 0.16 to 0.63 eV under the calculated ones. The change from one contact to another is much less sure: in those spectra it was 0.23 eV off, no better than predicting no change (0.20), and in devices, mostly of thicker flakes that were calculated as one sheet, it was 0.34 eV off against 0.42, a gain that rests on one laboratory's series, with only 5 of 14 large calculated changes measured at half their size or more. One more measured contact gave no result, as its relaxation didn't settle. A later comparison, with one spectrum each of MoSSe, WSSe, PtTe₂, phosphorene, arsenene and PbI₂ (such as that of Sakano et al.), was worse: their hole barriers were 0.38 eV off (0.73 for phosphorene), and a change of channel 0.41 eV, against 0.73 for predicting none. Beyond those, only the dichalcogenides of Mo and W, PtSe₂, InSe and GaSe were compared. The other properties, the metallic compounds and most of the other contacts weren't.", "properties": {"electron barrier": {"bar": "missed, with an error of 0.23 eV in a change of contact in spectra, against 0.20 for predicting no change, though it met the bar in devices and, over all the spectra, for a change of channel", "least_change_taken_as_resolved": "0.45 eV"}, "hole barrier": {"bar": "missed, with an error of 0.23 eV in a change of contact in spectra, against 0.20 for predicting no change, though it met the bar in devices and, over all the spectra, for a change of channel", "least_change_taken_as_resolved": "0.45 eV"}}, "failed": {"a barrier's change between two contacts, against spectra": "an error in a change of 0.23 eV, against a bar of 0.40 and 0.20 for predicting no change, though it beat that against devices"}}, "limits": "This is an ideal, clean and static contact to an undoped sheet, unlike a metal that is evaporated straight onto one. The free sheet's edges are moved rigidly, which leaves out the contact's screening of the gap and the mixing of their states. Barriers read from transistors can be far lower. Only pure Fe, Co and Ni have spin, and no charge density wave is looked for, though a contact's free top layer can relax into one. The sheet can shift one thin slab's work function by up to about 0.3 eV.", "caution": "Some of these results are doubtful; see the notes after them.", "definitions": "The electron barrier is the sheet's conduction edge less the Fermi level, and the hole barrier the Fermi level less its valence edge. The spacing is between the two facing planes of atoms. The work of separation parts the two without letting either relax.", "free_sheet": {"structure": "β", "lattice_A": [3.604, 3.604], "ionisation_energy_eV": 7.379, "electron_affinity_eV": 4.498}, "values": {"electron_barrier_eV": -0.11, "hole_barrier_eV": 2.991, "work_function_of_slab_underside_eV": 3.115, "vacuum_level_change_on_adding_sheet_eV": 1.431, "rigid_work_of_separation_J_per_m2": 1.299, "spacing_between_outer_planes_A": 2.375}, "cells": [{"contact_thickness": "6 planes", "contact_strains": [0.0447, -0.0049], "area_A2": 78.73, "weight": 0.5, "values": {"electron_barrier_eV": -0.104, "hole_barrier_eV": 2.985, "work_function_of_slab_underside_eV": 3.103, "vacuum_level_change_on_adding_sheet_eV": 1.446, "rigid_work_of_separation_J_per_m2": 1.282, "spacing_between_outer_planes_A": 2.378}, "largest_force_eV_per_A": 0.031, "structure_from_learned_potential": {"cell_A": [[0.0, 6.242, 0.0], [-12.613, -3.121, 0.0], [0.0, 0.0, 30.077]], "symbols": ["Zr", "Zr", "N", "N", "Cl", "Cl", "Zr", "Zr", "N", "N", "Cl", "Cl", "Zr", "Zr", "N", "N", "Cl", "Cl", "Zr", "Zr", "N", "N", "Cl", "Cl", "Zr", "Zr", "N", "N", "Cl", "Cl", "Zr", "Zr", "N", "N", "Cl", "Cl", "Zr", "Zr", "N", "N", "Cl", "Cl", "Ti", "Ti", "Ti", "Ti", "Ti", "Ti", "N", "N", "N", "N", "N", "N", "Ti", "Ti", "Ti", "Ti", "Ti", "Ti", "N", "N", "N", "N", "N", "N", "Ti", "Ti", "Ti", "Ti", "Ti", "Ti", "N", "N", "N", "N", "N", "N", "Ti", "Ti", "Ti", "Ti", "Ti", "Ti", "N", "N", "N", "N", "N", "N", "Ti", "Ti", "Ti", "Ti", "Ti", "Ti", "N", "N", "N", "N", "N", "N", "Ti", "Ti", "Ti", "Ti", "Ti", "Ti", "N", "N", "N", "N", "N", "N"], "positions_A": [[-10.838, 5.779, 21.266], [-9.055, 6.851, 18.674], [-10.842, 5.744, 19.016], [-9.054, 6.834, 20.794], [-10.844, 7.852, 23.074], [-10.889, 7.876, 16.898], [-7.244, 5.781, 21.256], [-5.46, 6.812, 18.659], [-7.266, 5.77, 19.035], [-5.46, 6.819, 20.798], [-7.245, 7.862, 23.062], [-7.396, 7.85, 16.774], [-9.02, 8.915, 21.273], [-7.208, 9.936, 18.656], [-9.022, 8.944, 19.068], [-7.208, 9.942, 20.795], [-9.028, 10.99, 23.065], [-8.782, 10.938, 16.486], [-3.645, 5.794, 21.276], [-1.831, 6.798, 18.701], [-3.644, 5.824, 19.073], [-1.835, 6.819, 20.829], [-3.648, 7.869, 23.067], [-3.87, 7.813, 16.48], [-5.423, 8.9, 21.256], [-3.615, 9.972, 18.677], [-5.404, 8.886, 19.033], [-3.616, 9.954, 20.794], [-5.432, 10.982, 23.063], [-5.286, 10.974, 16.797], [-0.026, 5.788, 21.294], [1.774, 6.798, 18.698], [-0.027, 5.812, 19.101], [1.782, 6.819, 20.827], [-0.03, 7.87, 23.077], [-0.016, 7.798, 16.48], [-1.828, 8.899, 21.266], [-0.029, 9.967, 18.684], [-1.827, 8.864, 19.016], [-0.028, 9.941, 20.798], [-1.832, 10.972, 23.074], [-1.791, 10.999, 16.902], [0.001, 0.034, 14.181], [-4.2, 0.027, 14.193], [-8.406, -0.029, 14.195], [0.001, 3.084, 14.183], [-4.204, 3.09, 14.192], [-8.411, 3.146, 14.196], [-6.305, -0.0, 14.241], [-10.513, 0.002, 14.24], [-2.096, 3.122, 14.24], [-6.301, 3.121, 14.241], [-10.511, 3.12, 14.232], [-2.097, -0.001, 14.231], [-10.51, 1.562, 12.964], [-2.1, 4.683, 12.964], [-6.296, -1.559, 12.957], [-10.507, -1.557, 12.944], [-2.102, 1.564, 12.943], [-6.313, 1.562, 12.956], [-4.201, 4.679, 12.915], [-8.406, -1.562, 12.888], [0.001, 1.559, 12.876], [-4.204, 1.558, 12.885], [-8.409, 1.558, 12.915], [0.001, 4.679, 12.914], [-8.408, 0.0, 11.394], [0.0, 3.121, 11.394], [-4.204, 3.121, 11.394], [-8.408, 3.121, 11.394], [0.0, 0.0, 11.394], [-4.204, 0.0, 11.394], [-2.102, 3.121, 11.367], [-6.306, 3.121, 11.367], [-10.511, 3.121, 11.367], [-2.102, 0.0, 11.367], [-6.306, 0.0, 11.367], [-10.511, 0.0, 11.367], [-6.306, -1.56, 9.894], [-10.511, -1.56, 9.894], [-2.102, 1.56, 9.894], [-6.306, 1.56, 9.894], [-10.511, 1.56, 9.894], [-2.102, 4.681, 9.894], [0.0, 1.56, 9.924], [-4.204, 1.56, 9.924], [-8.408, 1.56, 9.924], [0.0, 4.681, 9.924], [-4.204, 4.681, 9.924], [-8.408, -1.56, 9.924], [-4.204, 3.121, 8.347], [-8.408, 3.121, 8.347], [0.0, 0.0, 8.347], [-4.204, 0.0, 8.347], [-8.408, 0.0, 8.347], [0.0, 3.121, 8.347], [-10.511, 3.121, 8.398], [-2.102, 0.0, 8.398], [-6.306, 0.0, 8.398], [-10.511, 0.0, 8.398], [-2.102, 3.121, 8.398], [-6.306, 3.121, 8.398], [-2.102, 1.56, 7.156], [-6.306, 1.56, 7.156], [-10.511, 1.56, 7.156], [-2.102, 4.681, 7.156], [-6.306, -1.56, 7.156], [-10.511, -1.56, 7.156], [-8.408, 1.56, 7.0], [0.0, 4.681, 7.0], [-4.204, 4.681, 7.0], [-8.408, -1.56, 7.0], [0.0, 1.56, 7.0], [-4.204, 1.56, 7.0]]}, "structure_after_dft": {"cell_A": [[0.0, 6.242, 0.0], [-12.613, -3.121, 0.0], [0.0, 0.0, 30.077]], "symbols": ["Zr", "Zr", "N", "N", "Cl", "Cl", "Zr", "Zr", "N", "N", "Cl", "Cl", "Zr", "Zr", "N", "N", "Cl", "Cl", "Zr", "Zr", "N", "N", "Cl", "Cl", "Zr", "Zr", "N", "N", "Cl", "Cl", "Zr", "Zr", "N", "N", "Cl", "Cl", "Zr", "Zr", "N", "N", "Cl", "Cl", "Ti", "Ti", "Ti", "Ti", "Ti", "Ti", "N", "N", "N", "N", "N", "N", "Ti", "Ti", "Ti", "Ti", "Ti", "Ti", "N", "N", "N", "N", "N", "N", "Ti", "Ti", "Ti", "Ti", "Ti", "Ti", "N", "N", "N", "N", "N", "N", "Ti", "Ti", "Ti", "Ti", "Ti", "Ti", "N", "N", "N", "N", "N", "N", "Ti", "Ti", "Ti", "Ti", "Ti", "Ti", "N", "N", "N", "N", "N", "N", "Ti", "Ti", "Ti", "Ti", "Ti", "Ti", "N", "N", "N", "N", "N", "N"], "positions_A": [[-10.832, 5.769, 21.192], [-9.052, 6.832, 18.614], [-10.835, 5.741, 18.967], [-9.035, 6.813, 20.738], [-10.827, 7.842, 23.007], [-10.912, 7.861, 16.834], [-7.235, 5.77, 21.172], [-5.444, 6.801, 18.601], [-7.244, 5.764, 18.961], [-5.443, 6.814, 20.737], [-7.232, 7.855, 22.988], [-7.442, 7.836, 16.668], [-9.025, 8.896, 21.195], [-7.219, 9.925, 18.598], [-9.032, 8.921, 19.008], [-7.222, 9.935, 20.734], [-9.018, 10.979, 22.996], [-8.804, 10.926, 16.468], [-3.641, 5.775, 21.199], [-1.824, 6.787, 18.653], [-3.633, 5.801, 19.014], [-1.832, 6.814, 20.781], [-3.647, 7.857, 22.998], [-3.845, 7.804, 16.464], [-5.432, 8.891, 21.172], [-3.613, 9.954, 18.618], [-5.422, 8.881, 18.961], [-3.629, 9.933, 20.741], [-5.436, 10.974, 22.989], [-5.231, 10.958, 16.687], [-0.026, 5.77, 21.226], [1.772, 6.788, 18.649], [-0.027, 5.792, 19.056], [1.781, 6.814, 20.778], [-0.025, 7.855, 23.014], [-0.015, 7.793, 16.467], [-1.832, 8.89, 21.194], [-0.026, 9.952, 18.641], [-1.83, 8.86, 18.969], [-0.025, 9.92, 20.759], [-1.836, 10.962, 23.009], [-1.764, 10.983, 16.84], [-0.0, 0.045, 14.241], [-4.211, 0.031, 14.255], [-8.401, -0.026, 14.254], [0.0, 3.078, 14.241], [-4.211, 3.092, 14.253], [-8.402, 3.149, 14.257], [-6.307, 0.002, 14.258], [-10.515, -0.001, 14.264], [-2.099, 3.119, 14.265], [-6.306, 3.123, 14.259], [-10.514, 3.125, 14.256], [-2.099, 0.005, 14.256], [-10.508, 1.561, 13.02], [-2.105, 4.682, 13.021], [-6.297, -1.56, 12.994], [-10.504, -1.559, 12.98], [-2.108, 1.562, 12.98], [-6.316, 1.561, 12.992], [-4.204, 4.682, 12.956], [-8.405, -1.56, 12.929], [0.0, 1.562, 12.917], [-4.208, 1.561, 12.927], [-8.409, 1.561, 12.956], [-0.0, 4.681, 12.957], [-8.408, 0.0, 11.463], [0.0, 3.121, 11.463], [-4.204, 3.121, 11.463], [-8.408, 3.121, 11.463], [0.0, 0.0, 11.463], [-4.204, 0.0, 11.463], [-2.102, 3.121, 11.399], [-6.306, 3.121, 11.399], [-10.511, 3.121, 11.399], [-2.102, 0.0, 11.399], [-6.306, 0.0, 11.399], [-10.511, 0.0, 11.399], [-6.306, -1.56, 9.92], [-10.511, -1.56, 9.92], [-2.102, 1.56, 9.92], [-6.306, 1.56, 9.92], [-10.511, 1.56, 9.92], [-2.102, 4.681, 9.92], [0.0, 1.56, 9.962], [-4.204, 1.56, 9.962], [-8.408, 1.56, 9.962], [0.0, 4.681, 9.962], [-4.204, 4.681, 9.962], [-8.408, -1.56, 9.962], [-4.204, 3.121, 8.36], [-8.408, 3.121, 8.36], [0.0, 0.0, 8.36], [-4.204, 0.0, 8.36], [-8.408, 0.0, 8.36], [0.0, 3.121, 8.36], [-10.511, 3.121, 8.443], [-2.102, 0.0, 8.443], [-6.306, 0.0, 8.443], [-10.511, 0.0, 8.443], [-2.102, 3.121, 8.443], [-6.306, 3.121, 8.443], [-2.102, 1.56, 7.18], [-6.306, 1.56, 7.18], [-10.511, 1.56, 7.18], [-2.102, 4.681, 7.18], [-6.306, -1.56, 7.18], [-10.511, -1.56, 7.18], [-8.408, 1.56, 7.035], [0.0, 4.681, 7.035], [-4.204, 4.681, 7.035], [-8.408, -1.56, 7.035], [0.0, 1.56, 7.035], [-4.204, 1.56, 7.035]]}}, {"contact_thickness": "7 planes", "contact_strains": [0.0447, -0.0049], "area_A2": 78.73, "weight": 0.5, "values": {"electron_barrier_eV": -0.115, "hole_barrier_eV": 2.997, "work_function_of_slab_underside_eV": 3.126, "vacuum_level_change_on_adding_sheet_eV": 1.416, "rigid_work_of_separation_J_per_m2": 1.316, "spacing_between_outer_planes_A": 2.371}, "largest_force_eV_per_A": 0.028, "structure_from_learned_potential": {"cell_A": [[0.0, 6.242, 0.0], [-12.613, -3.121, 0.0], [0.0, 0.0, 31.55]], "symbols": ["Zr", "Zr", "N", "N", "Cl", "Cl", "Zr", "Zr", "N", "N", "Cl", "Cl", "Zr", "Zr", "N", "N", "Cl", "Cl", "Zr", "Zr", "N", "N", "Cl", "Cl", "Zr", "Zr", "N", "N", "Cl", "Cl", "Zr", "Zr", "N", "N", "Cl", "Cl", "Zr", "Zr", "N", "N", "Cl", "Cl", "Ti", "Ti", "Ti", "Ti", "Ti", "Ti", "N", "N", "N", "N", "N", "N", "Ti", "Ti", "Ti", "Ti", "Ti", "Ti", "N", "N", "N", "N", "N", "N", "Ti", "Ti", "Ti", "Ti", "Ti", "Ti", "N", "N", "N", "N", "N", "N", "Ti", "Ti", "Ti", "Ti", "Ti", "Ti", "N", "N", "N", "N", "N", "N", "Ti", "Ti", "Ti", "Ti", "Ti", "Ti", "N", "N", "N", "N", "N", "N", "Ti", "Ti", "Ti", "Ti", "Ti", "Ti", "N", "N", "N", "N", "N", "N", "Ti", "Ti", "Ti", "Ti", "Ti", "Ti", "N", "N", "N", "N", "N", "N"], "positions_A": [[-10.838, 5.78, 22.739], [-9.056, 6.853, 20.148], [-10.842, 5.745, 20.489], [-9.054, 6.836, 22.267], [-10.844, 7.853, 24.547], [-10.89, 7.878, 18.372], [-7.245, 5.782, 22.73], [-5.461, 6.813, 20.132], [-7.267, 5.771, 20.508], [-5.46, 6.82, 22.271], [-7.245, 7.863, 24.535], [-7.399, 7.85, 18.246], [-9.02, 8.916, 22.747], [-7.208, 9.937, 20.129], [-9.023, 8.945, 20.541], [-7.208, 9.943, 22.268], [-9.028, 10.991, 24.539], [-8.78, 10.938, 17.957], [-3.646, 5.795, 22.75], [-1.832, 6.798, 20.175], [-3.644, 5.825, 20.546], [-1.836, 6.82, 22.303], [-3.648, 7.87, 24.54], [-3.873, 7.814, 17.951], [-5.423, 8.902, 22.729], [-3.615, 9.974, 20.15], [-5.404, 8.887, 20.506], [-3.617, 9.955, 22.268], [-5.432, 10.983, 24.536], [-5.285, 10.974, 18.269], [-0.026, 5.788, 22.768], [1.774, 6.798, 20.172], [-0.028, 5.813, 20.575], [1.781, 6.82, 22.301], [-0.031, 7.871, 24.55], [-0.016, 7.798, 17.953], [-1.829, 8.9, 22.74], [-0.029, 9.968, 20.158], [-1.828, 8.865, 20.489], [-0.029, 9.942, 22.272], [-1.833, 10.973, 24.548], [-1.791, 11.0, 18.376], [0.001, 0.034, 15.656], [-4.199, 0.027, 15.668], [-8.406, -0.028, 15.67], [0.001, 3.084, 15.658], [-4.204, 3.09, 15.667], [-8.411, 3.146, 15.671], [-6.305, -0.0, 15.715], [-10.513, 0.002, 15.714], [-2.096, 3.123, 15.714], [-6.301, 3.122, 15.715], [-10.512, 3.12, 15.705], [-2.097, -0.0, 15.705], [-10.51, 1.562, 14.44], [-2.1, 4.683, 14.44], [-6.296, -1.558, 14.433], [-10.507, -1.557, 14.42], [-2.102, 1.564, 14.419], [-6.313, 1.563, 14.433], [-4.201, 4.679, 14.393], [-8.406, -1.563, 14.366], [0.001, 1.559, 14.354], [-4.204, 1.558, 14.363], [-8.409, 1.558, 14.393], [0.001, 4.679, 14.392], [-8.408, 0.0, 12.869], [0.0, 3.121, 12.869], [-4.204, 3.121, 12.869], [-8.408, 3.121, 12.869], [0.0, 0.0, 12.869], [-4.204, 0.0, 12.869], [-2.102, 3.121, 12.838], [-6.306, 3.121, 12.838], [-10.511, 3.121, 12.838], [-2.102, 0.0, 12.838], [-6.306, 0.0, 12.838], [-10.511, 0.0, 12.838], [-6.306, -1.56, 11.378], [-10.511, -1.56, 11.378], [-2.102, 1.56, 11.378], [-6.306, 1.56, 11.378], [-10.511, 1.56, 11.378], [-2.102, 4.681, 11.378], [0.0, 1.56, 11.385], [-4.204, 1.56, 11.385], [-8.408, 1.56, 11.385], [0.0, 4.681, 11.385], [-4.204, 4.681, 11.385], [-8.408, -1.56, 11.385], [-4.204, 3.121, 9.901], [-8.408, 3.121, 9.901], [0.0, 0.0, 9.901], [-4.204, 0.0, 9.901], [-8.408, 0.0, 9.901], [0.0, 3.121, 9.901], [-10.511, 3.121, 9.925], [-2.102, 0.0, 9.925], [-6.306, 0.0, 9.925], [-10.511, 0.0, 9.925], [-2.102, 3.121, 9.925], [-6.306, 3.121, 9.925], [-2.102, 1.56, 8.344], [-6.306, 1.56, 8.344], [-10.511, 1.56, 8.344], [-2.102, 4.681, 8.344], [-6.306, -1.56, 8.344], [-10.511, -1.56, 8.344], [-8.408, 1.56, 8.397], [0.0, 4.681, 8.397], [-4.204, 4.681, 8.397], [-8.408, -1.56, 8.397], [0.0, 1.56, 8.397], [-4.204, 1.56, 8.397], [0.0, 0.0, 7.159], [-4.204, 0.0, 7.159], [-8.408, 0.0, 7.159], [0.0, 3.121, 7.159], [-4.204, 3.121, 7.159], [-8.408, 3.121, 7.159], [-6.306, 0.0, 7.0], [-10.511, 0.0, 7.0], [-2.102, 3.121, 7.0], [-6.306, 3.121, 7.0], [-10.511, 3.121, 7.0], [-2.102, 0.0, 7.0]]}, "structure_after_dft": {"cell_A": [[0.0, 6.242, 0.0], [-12.613, -3.121, 0.0], [0.0, 0.0, 31.55]], "symbols": ["Zr", "Zr", "N", "N", "Cl", "Cl", "Zr", "Zr", "N", "N", "Cl", "Cl", "Zr", "Zr", "N", "N", "Cl", "Cl", "Zr", "Zr", "N", "N", "Cl", "Cl", "Zr", "Zr", "N", "N", "Cl", "Cl", "Zr", "Zr", "N", "N", "Cl", "Cl", "Zr", "Zr", "N", "N", "Cl", "Cl", "Ti", "Ti", "Ti", "Ti", "Ti", "Ti", "N", "N", "N", "N", "N", "N", "Ti", "Ti", "Ti", "Ti", "Ti", "Ti", "N", "N", "N", "N", "N", "N", "Ti", "Ti", "Ti", "Ti", "Ti", "Ti", "N", "N", "N", "N", "N", "N", "Ti", "Ti", "Ti", "Ti", "Ti", "Ti", "N", "N", "N", "N", "N", "N", "Ti", "Ti", "Ti", "Ti", "Ti", "Ti", "N", "N", "N", "N", "N", "N", "Ti", "Ti", "Ti", "Ti", "Ti", "Ti", "N", "N", "N", "N", "N", "N", "Ti", "Ti", "Ti", "Ti", "Ti", "Ti", "N", "N", "N", "N", "N", "N"], "positions_A": [[-10.832, 5.771, 22.662], [-9.052, 6.833, 20.085], [-10.836, 5.743, 20.438], [-9.034, 6.814, 22.208], [-10.826, 7.843, 24.477], [-10.916, 7.862, 18.302], [-7.234, 5.772, 22.64], [-5.442, 6.803, 20.072], [-7.242, 5.767, 20.428], [-5.442, 6.816, 22.206], [-7.231, 7.856, 24.457], [-7.451, 7.836, 18.127], [-9.025, 8.897, 22.664], [-7.22, 9.927, 20.069], [-9.034, 8.921, 20.477], [-7.224, 9.937, 22.203], [-9.017, 10.98, 24.466], [-8.806, 10.927, 17.939], [-3.641, 5.776, 22.668], [-1.823, 6.788, 20.125], [-3.632, 5.801, 20.483], [-1.833, 6.815, 22.252], [-3.648, 7.858, 24.468], [-3.844, 7.805, 17.934], [-5.433, 8.893, 22.641], [-3.613, 9.954, 20.089], [-5.425, 8.884, 20.428], [-3.63, 9.933, 22.211], [-5.437, 10.976, 24.458], [-5.224, 10.96, 18.147], [-0.026, 5.77, 22.696], [1.772, 6.789, 20.121], [-0.027, 5.793, 20.528], [1.781, 6.816, 22.249], [-0.025, 7.855, 24.485], [-0.016, 7.794, 17.936], [-1.833, 8.891, 22.664], [-0.026, 9.952, 20.113], [-1.83, 8.862, 20.44], [-0.026, 9.92, 22.231], [-1.837, 10.963, 24.479], [-1.761, 10.984, 18.309], [0.001, 0.042, 15.717], [-4.212, 0.028, 15.732], [-8.401, -0.023, 15.732], [-0.001, 3.081, 15.718], [-4.214, 3.095, 15.73], [-8.401, 3.145, 15.735], [-6.307, 0.002, 15.725], [-10.514, -0.001, 15.733], [-2.1, 3.119, 15.734], [-6.306, 3.122, 15.727], [-10.514, 3.125, 15.725], [-2.1, 0.004, 15.725], [-10.51, 1.561, 14.493], [-2.104, 4.682, 14.494], [-6.296, -1.56, 14.467], [-10.504, -1.559, 14.457], [-2.108, 1.562, 14.456], [-6.318, 1.561, 14.464], [-4.204, 4.682, 14.43], [-8.406, -1.56, 14.409], [0.0, 1.562, 14.397], [-4.208, 1.561, 14.407], [-8.409, 1.561, 14.429], [-0.0, 4.681, 14.43], [-8.408, 0.0, 12.939], [0.0, 3.121, 12.939], [-4.204, 3.121, 12.939], [-8.408, 3.121, 12.939], [0.0, 0.0, 12.939], [-4.204, 0.0, 12.939], [-2.102, 3.121, 12.866], [-6.306, 3.121, 12.866], [-10.511, 3.121, 12.866], [-2.102, 0.0, 12.866], [-6.306, 0.0, 12.866], [-10.511, 0.0, 12.866], [-6.306, -1.56, 11.419], [-10.511, -1.56, 11.419], [-2.102, 1.56, 11.419], [-6.306, 1.56, 11.419], [-10.511, 1.56, 11.419], [-2.102, 4.681, 11.419], [0.0, 1.56, 11.421], [-4.204, 1.56, 11.421], [-8.408, 1.56, 11.421], [0.0, 4.681, 11.421], [-4.204, 4.681, 11.421], [-8.408, -1.56, 11.421], [-4.204, 3.121, 9.922], [-8.408, 3.121, 9.922], [0.0, 0.0, 9.922], [-4.204, 0.0, 9.922], [-8.408, 0.0, 9.922], [0.0, 3.121, 9.922], [-10.511, 3.121, 9.968], [-2.102, 0.0, 9.968], [-6.306, 0.0, 9.968], [-10.511, 0.0, 9.968], [-2.102, 3.121, 9.968], [-6.306, 3.121, 9.968], [-2.102, 1.56, 8.353], [-6.306, 1.56, 8.353], [-10.511, 1.56, 8.353], [-2.102, 4.681, 8.353], [-6.306, -1.56, 8.353], [-10.511, -1.56, 8.353], [-8.408, 1.56, 8.443], [0.0, 4.681, 8.443], [-4.204, 4.681, 8.443], [-8.408, -1.56, 8.443], [0.0, 1.56, 8.443], [-4.204, 1.56, 8.443], [0.0, 0.0, 7.185], [-4.204, 0.0, 7.185], [-8.408, 0.0, 7.185], [0.0, 3.121, 7.185], [-4.204, 3.121, 7.185], [-8.408, 3.121, 7.185], [-6.306, 0.0, 7.038], [-10.511, 0.0, 7.038], [-2.102, 3.121, 7.038], [-6.306, 3.121, 7.038], [-10.511, 3.121, 7.038], [-2.102, 0.0, 7.038]]}}], "notes_on_the_results": {"notes": ["in the slab's own method the sheet's conduction edge lies at −0.37 eV from the Fermi level, so with 0.1 eV of smearing electrons enter that band and hold the Fermi level there; the electron barrier uses HSE06's edge with its spin–orbit shift, which lies at +0.26 eV from that one", "a bond in the sheet has changed by over 10%, so the barriers only say where the free sheet's edges would lie"]}, "run_times": ["starting structure from the learned potential PET-MAD, 2 runs (114 to 126 atoms): 64 to 76 s each on 16 vCPUs (AMD EPYC).", "r²SCAN+rVV10 relaxation in our DFT code, 2 runs (114 to 126 atoms): 268 to 399 s each on 60 vCPUs (AMD EPYC).", "r²SCAN+rVV10 single point in our DFT code, 2 runs (114 to 126 atoms): 124 to 128 s each on 60 vCPUs (AMD EPYC).", "r²SCAN+rVV10 single points on the whole and its two parts in our DFT code, 2 runs (114 to 126 atoms): 175 to 181 s each on 60 vCPUs (AMD EPYC, Intel Xeon)."]}